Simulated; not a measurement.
{"formula": "TlAg2VS4", "space_group": "I-42m", "property": "Bader charges", "method": {"name": "r²SCAN, with Bader's analysis of the density", "program": "our DFT code", "known_error": "In our tests on over 100 crystals, our DFT code's and VASP's mean charges of an element differed by 0.01 e in the median, and by about 0.3 e at most, in perchlorates, where our DFT code's match a calculation with all the electrons."}, "notes": ["A Bader charge is not an oxidation state: in a salt it's usually smaller, and in an alloy it also counts how the atoms share the space.", "Our own script averages the atoms' charges, and gives any maximum of the density on a bond between two like atoms of a non-metal or metalloid to those atoms.", "The values leave out spin–orbit coupling.", "The remaining notes are on the crystal's structure and ground state.", "r²SCAN puts Cu's and Ag's filled d levels too high, so such a compound's gap is typically 0.6 to 1.1 eV too narrow, and can close."], "structure": {"cell": {"a": 6.588, "c": 8.651}, "sites": [["Tl", "2a", 0, 0, 0], ["Ag", "4d", 0, 0.5, 0.25], ["V", "2b", 0, 0, 0.5], ["S", "8i", 0.1895, 0.1895, 0.3556]], "relaxed_in": "r²SCAN", "starting_structure": "a calculated one from the Alexandria database"}, "values": {"mean_charges_e": {"Tl": 0.69, "Ag": 0.5, "V": 1.61, "S": -0.82}, "mean_basin_volumes_Å3": {"Tl": 28.7, "Ag": 21.5, "V": 9.9, "S": 26.5}}, "ground_state": {"method": "r²SCAN", "program": "our DFT code", "energy_above_hull_meV_per_atom": 27, "magnetic_order": "none"}, "run_times": {"this_property": ["Our DFT code, r²SCAN single point with Bader charges (8 atoms, 192 k-points): 21 s on 4 vCPUs (Intel Xeon)."]}}